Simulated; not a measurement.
{"formula": "ScZrTaO6", "space_group": "P4_2nm", "property": "piezoelectric response", "method": {"name": "r²SCAN, from the Berry phases and stresses of strained cells, the Born charges and the vibrations at Γ, at 0 K", "program": "dft", "known_error": "In our tests of r²SCAN on three crystals like wurtzite, d₃₃ was 2 to 20% from the measured one, and a soft crystal's coefficients, or those whose electrons' and atoms' parts largely cancel, can be much further off."}, "notes": ["The coefficients are the independent ones of one domain, in Voigt's notation, with x along a and y in the plane of a and b. e is for a held strain, and d for a free crystal. Both change sign in the inverted crystal.", "The values leave out spin–orbit coupling.", "The remaining notes are on the crystal's structure and ground state.", "In a wide-gap oxide of Ti, V, Nb, Ta, Mo or W, the gap in r²SCAN is typically 0 to 15% below the measured edge of absorption, by our tests."], "caution": "Some of these results are doubtful; see the notes after them.", "values": {"largest_longitudinal_e_C_per_m2": 0.2, "largest_longitudinal_d_pC_per_N": 0.6, "largest_shear_d_pC_per_N": 1.1, "size_of_hydrostatic_d_pC_per_N": 0.9, "largest_longitudinal_g_mV_m_per_N": 1.9, "largest_thickness_coupling_k2_percent": 0.0, "largest_shear_thickness_coupling_k2_percent": 0.0, "largest_clamped_film_e31f_C_per_m2": 0.15, "largest_harvesting_figure_GPa": 0.07, "e_C_per_m2": {"e15": -0.11, "e31": -0.19, "e33": -0.15}, "d_pC_per_N": {"d15": -1.1, "d31": -0.4, "d33": -0.1}, "elastic_constants_GPa": {"C11": 270, "C12": 186, "C13": 146, "C33": 461, "C44": 98.8, "C66": 203}}, "structure": {"cell": {"a": 4.799, "c": 9.518}, "sites": [["Sc", "2a", 0, 0, 0], ["Zr", "2a", 0, 0, 0.333], ["Ta", "2a", 0, 0, 0.6671], ["O", "4c", 0.1907, 0.1907, 0.5089], ["O", "4c", 0.1918, 0.1918, 0.8252], ["O", "4c", 0.205, 0.205, 0.1688]], "relaxed_in": "r²SCAN", "starting_structure": "a calculated one from the Alexandria database"}, "ground_state": {"method": "r²SCAN", "program": "dft", "energy_above_hull_meV_per_atom": 37, "magnetic_order": "none"}, "notes_on_the_results": {"notes": ["The longitudinal e is largest in size along any direction 44° from c, at −0.20 C/m². Of that, +0.01 comes from the electrons with the atoms held, and −0.21 from the atoms' shifts, to which the vibration at 264 cm⁻¹ (75% O and 14% Sc, by kinetic energy) gives −0.15.", "A plate's most nearly longitudinal thickness vibration has a coupling k² of under 0.1%, however the plate is cut. A shear thickness vibration's k² is under 0.1% in any cut.", "In a film that its substrate holds in the plane, the transverse coefficient e₃₁,f, which is the charge on its faces for a stretch in the plane, is up to 0.15 C/m² in size, with the film's normal along c. With that normal, e₃₁,f is −0.15 C/m² for any stretch in the plane. Of the −0.15, +0.02 comes from the electrons with the atoms held, and −0.17 from the atoms' shifts, to which the vibration at 269 cm⁻¹ (74% O and 17% Zr, by kinetic energy) gives −0.23. The harvesting figure e₃₁,f²/ε is up to 0.07 GPa, with the normal along (x, y, z) = (0.13, 0.13, 0.98), where the film's relative permittivity is 35.8.", "In size, the largest longitudinal d is 0.6 pC/N, along any direction 54° from c. The largest voltage coefficient g of a plate with electrodes on its faces, which is d over the free crystal's permittivity, both along its normal, is 1.9 mV m/N, along any direction 54° from c. The largest shear coefficient of any cut is 1.1 pC/N in size, with the field along any direction normal to c, and the shear in a plane that contains the field. The hydrostatic coefficient, which is the polarisation that an equal pressure on all sides gives, is 0.9 pC/N in size. For a field along the polar axis, in whichever sense gives the larger result, the least of the three principal strain coefficients is 0.1 pC/N. That is no further from zero than its error of 0.8 pC/N, so its sign isn't settled."]}, "run_times": {"this_property": ["r²SCAN DFPT Γ-point phonons, permittivity and Born charges with their ground state (18 atoms, 75 k-points, further k-points of its own for the field's response): 45 s on 16 vCPUs (Intel Xeon).", "r²SCAN single point with Berry-phase polarisation, 5 runs (18 atoms, 108 k-points): 31 to 44 s each on 4 vCPUs (Intel Xeon), summing to 3.1 min.", "Together these used 25 vCPU-minutes."]}}